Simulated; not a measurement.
{"formula": "MgZrZnAl", "space_group": "Pmmm", "property": "optical response and colour of a metal", "method": {"name": "r²SCAN", "program": "dft", "known_error": "In our tests on 21 metals, its reflectance near 633 nm missed the measured one by 4 percentage points in the median, but by 19 to 28 in copper, TiN and AuAl₂, and in an earlier test by 38 in VN."}, "notes": ["The spectrum is that of independent particles, without local fields or spin–orbit coupling. The free electrons' damping isn't calculated, but taken as 0.1 eV. The transitions between bands are smeared by 0.1 eV, and their lifetimes, which would smooth peaks and dips, are left out.", "A reflectance is a flat surface's at normal incidence, and the colour is that of its mirror reflection in daylight. They and ε are means over polarisations. The film is free-standing and has that mean ε, and the sunlight is AM1.5G. The sphere is far smaller than the wavelength, and a value for a range is a mean over photon energy.", "The lowest plasmon is taken as the first energy at which ε₁ rises through zero with an ε₂ under 2, or under 5 if that zero is sharp. The strongest peak of energy loss can lie far higher. Over 8 eV ε₁ often grazes zero, so the plasmon can be many eV wide, and another zero could have counted. Its energy hasn't been tested against measurement."], "values": {"unscreened_plasma_energy_of_free_electrons_eV": 4.61, "least_unscreened_plasma_energy_over_polarisations_eV": 3.97, "polarisation_of_plasmon_and_onset": "along a", "lowest_plasmon_eV": 14.82, "interband_onset_eV": null, "reflectance_percent": {"450 nm": 45, "550 nm": 51, "633 nm": 49, "650 nm": 49}, "permittivity_at_633_nm": {"ε1": 4.9, "ε2": 16}, "interband_ε2": {"0.5 eV": 26, "0.75 eV": 26, "1 eV": 21, "1.25 eV": 17, "1.5 eV": 17, "2 eV": 16, "3 eV": 13, "5 eV": 11}, "colour_CIELAB": {"L*": 76, "a*": -3, "b*": 5, "C*": 6}, "sunlight_absorbed_by_an_opaque_piece_percent": 47, "daylight_through_a_10_nm_film_percent": 26, "width_of_hyperbolic_range_eV": 0.0, "absorption_of_a_small_sphere_in_water_um2_per_um3": {"400 to 700 nm": 15, "700 to 1350 nm": 6.9}, "mean_interband_ε2_from_800_to_2500_nm": 21}, "structure": {"cell": {"a": 4.013, "b": 4.162, "c": 4.321}, "sites": [["Mg", "1a", 0, 0, 0], ["Zr", "1g", 0, 0.5, 0.5], ["Zn", "1f", 0.5, 0.5, 0], ["Al", "1d", 0.5, 0, 0.5]], "relaxed_in": "r²SCAN", "starting_structure": "a calculated one from the Alexandria database"}, "ground_state": {"method": "r²SCAN", "program": "dft", "energy_above_hull_meV_per_atom": 55, "magnetic_order": "none"}, "notes_on_the_results": {"notes": ["The free electrons' plasma energy is 4.61 eV (5.0 along a, 4.8 along b and 4.0 along c). The plasmon is given for light polarised along a, where the crystal conducts best. That polarisation's ε₁ first rises through zero at 2.68 eV, but with an ε₂ of 10 that is too damped to count as a plasmon. The lowest zero that is sharp, or has little loss, is the plasmon at 14.82 eV.", "For light polarised along a, the ε₂ of the transitions between bands is already over 1 at 0.3 eV, the lowest energy that is looked at, so no onset is given. A clear window, in which it stays under 1 just above the plasmon, is looked for only where the plasmon lies under 5 eV.", "At 633 nm, by axis, ε is −6.3 + 16i along a, 8.1 + 13i along b and 13 + 18i along c. Depending on the polarisation, it reflects 59% along a, 41% along b and 47% along c, a contrast of 18 points.", "The absorption of a small sphere of it in water has no strong, clear peak between 0.5 and 5 eV, but rises to 44 μm² per μm³ by 5 eV. The sphere's plasmon needs ε₁ near −3.5 and a small ε₂.", "From 0.97 eV to 2.68 eV, ε₁ is negative for one polarisation and positive for another, and that is the widest of several such stretches. But to count as hyperbolic it has to be larger in size than ε₂ in both, and no such range is 0.05 eV wide. Within that stretch it comes nearest at 2.00 eV, where ε is −6.0 + 16i along a, 8.6 + 14i along b and 13 + 19i along c."]}, "run_times": {"this_property": ["r²SCAN single point with independent-particle optics (4 atoms, 810 k-points, 405-point k-mesh for the optics, 47 bands, k·p interpolation between the k-points): 36 s on 4 vCPUs (AMD EPYC)."]}}